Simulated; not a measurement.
{"formula": "Y2SnSb", "space_group": "Cmcm", "property": "Mössbauer parameters", "of": {"nucleus": "119Sn"}, "method": {"name": "r²SCAN+rVV10", "program": "dft", "known_error": "In our tests its isomer shifts missed 27 measured ones by 0.12 mm/s on average, and its splittings were typically a quarter off, and too large for tin(II)."}, "notes": ["The parameters are for atoms at rest. Velocities are for the γ ray of 23.87 keV. The splitting has the sign of eQVzz, for the excited level's tabulated quadrupole moment Q of −132 mb (Stone, IAEA, INDC(NDS)-0833, 2021).", "The isomer shift is against CaSnO₃ or SnO₂, from the density at the nucleus by a straight line that is fitted to the measured shifts of 27 sites. How well it ranks similar crystals hasn't been tested.", "Spin–orbit coupling is left out, which can move the gradients at and beside Sn and Sb. In our tests it moved some heavy elements' by next to nothing, and Bi's in Bi₂Se₃ by over half."], "structure": {"cell": {"a": 4.454, "b": 23.763, "c": 4.305}, "sites": [["Y", "4c", 0, 0.0625, 0.25], ["Y", "4c", 0, 0.3164, 0.25], ["Sn", "4c", 0, 0.4536, 0.25], ["Sb", "4c", 0, 0.1879, 0.25]], "relaxed_in": "r²SCAN+rVV10", "starting_structure": "a calculated one from the Alexandria database"}, "values": {"sites": {"Sn": {"isomer_shift_mm_per_s": 1.91, "quadrupole_splitting_mm_per_s": 1.38, "Vzz_1e21_V_per_m2": -16.0, "asymmetry": 0.52, "Vzz_axis": "along a"}}}, "ground_state": {"method": "r²SCAN+rVV10", "program": "dft", "energy_above_hull_meV_per_atom": 14, "magnetic_order": "none"}, "notes_on_the_results": {"notes": ["By Löwdin's projections, Sn's valence shell holds 1.37 s and 3.06 p electrons, of which the p orbital along the axis of Vzz holds 1.16 electrons, and the two across it 0.95 each on average. These counts move charge from anions to cations, so they compare only between sites with like neighbours, and to about 0.03 electron. In our tests such counts followed large changes of a gradient, but not always those of about 10%. In a few test crystals an s electron was worth about +3.6 mm/s of shift, and a p electron −0.4."]}, "run_times": {"this_property": ["r²SCAN+rVV10 single point with electric field gradients, 2 runs (8 atoms): 17 s (810 k-points) and 18 s (1,760 k-points) on 16 vCPUs (AMD EPYC).", "r²SCAN+rVV10 single point (8 atoms, 480 k-points): 14 s on 16 vCPUs (AMD EPYC).", "Together these used 13 vCPU-minutes."]}}